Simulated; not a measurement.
{"material": "amorphous As₁₉Ge₉S₇₂", "nominal_atomic_percent": {"As": 19.0, "Ge": 9.0, "S": 72.0}, "how_its_cells_were_made": "A learned potential (a NEP) cooled 6 melts of about 100 atoms (starting temperature 1200 K) at 0.7 K/ps, under 0.3 GPa, and another, PET-MAD, annealed them. VASP, in r²SCAN+rVV10 without spin, then relaxed each glass's atoms and volume at 0 K. The melts were cooled under a load, which was chosen to bring six trial glasses near their measured densities. So fast a quench leaves more disorder than a real glass has, and the composition may really crystallise or unmix.", "cells": 6, "density": {"method": "The volume that VASP's r²SCAN+rVV10 gave after the learned potential's quench.", "known_error": "It was about 4% under the measured density in 32 chalcogenide glasses and films.", "g_per_cm3": 2.71}, "thermal_conductivity": {"method": "Calculated by the harmonic theory of Allen and Feldman, in r²SCAN+rVV10 without spin, by our plane-wave PAW DFT code. That relaxed each cell's atoms again at its volume, to 0.003 eV/Å, and found its force constants by perturbation theory, at 300 eV and Γ. They were interpolated to 4×4×4 wavevectors, with the long-ranged forces of the Born charges. Those forces are left out in cell 1, where the filled and empty levels at that k-point, which may be a defect's, lie within 0.5 eV, and the levels there are smeared by 0.05 eV. A mode's diffusivity sums its couplings to the others by the heat flux, and we gave that sum's delta function a Gaussian's standard deviation of 0.57 to 0.62 meV, which is four spacings of the lower half of the modes. The modes have Bose–Einstein statistics, and the structure is frozen at every temperature. Anharmonicity, the long free paths of sound waves, any electrons' heat and a film's interfaces are left out.", "known_error": "It usually reads low, and it failed its check on changes. For about 35 chalcogenide glasses and films at room temperature, it gave a median of about 0.75 of the measured value, and 0.6 to 1.15 for eight in ten. Most bulk selenides read about 0.7, as did Ge₂Sb₂Te₅, the best-measured film, while one laboratory's films and two Te-rich glasses mostly read high. It followed the changes among bulk Ge–Ga–Se glasses, but among like tellurides it did worse than assuming none. Other temperatures are unchecked, and many such glasses soften or crystallise below 600 K.", "numerical_tests": "In tests on about ten chalcogenide cells, another k-point moved the value at 300 K by up to 4%, and the recommended 500 eV by about 1% at most. Leaving out the Born charges' forces lowered it by 2 to 6%. VASP's force constants, with our own sum, gave 7% more in one cell. Twice the atoms moved GeSe₂'s by −1 ± 3%.", "cautions": ["Some of these results are doubtful; see the notes after them."], "at_300_k_w_per_m_k": 0.172, "its_standard_error_over_the_cells": 0.005, "by_cell_at_300_k_w_per_m_k": {"1": 0.161, "2": 0.17, "3": 0.165, "4": 0.177, "5": 0.165, "6": 0.193}, "thermal_diffusivity_at_300_k_mm2_per_s": 0.125, "by_temperature_w_per_m_k": {"100 K": 0.145, "150 K": 0.159, "200 K": 0.166, "250 K": 0.169, "300 K": 0.172, "400 K": 0.174, "500 K": 0.175, "600 K": 0.176}, "notes_on_the_results": {"cautions": ["In cells 2, 3 and 5, some interpolated modes away from Γ are imaginary, and are left out."]}}, "minimum_thermal_conductivity": {"method": "Cahill and Pohl's formula, for comparison, with the speeds of sound from Voigt's averages of VASP's r²SCAN+rVV10 elastic constants. For those a learned potential proposed how the ions follow a strain.", "known_error": "It reads high. For about 35 chalcogenides, the value at 300 K was a median 1.3 times the measured one, and 1.1 to 2.1 for eight in ten. Such cells' Young's moduli average about 14% under the measured ones, so the speeds are probably a little low.", "longitudinal_and_transverse_speeds_km_per_s": [2.51, 1.34], "at_300_k_w_per_m_k": 0.32, "at_high_temperature_w_per_m_k": 0.32}, "thermodynamics": {"method": "Our harmonic sums over the same r²SCAN+rVV10 modes of our DFT code, at constant volume.", "known_error": "They weren't checked against measurements. They leave out anharmonicity, expansion, the glass transition and the configurational entropy.", "heat_capacity_j_per_g_k": {"100 K": 0.301, "150 K": 0.39, "200 K": 0.447, "250 K": 0.482, "300 K": 0.505, "400 K": 0.53, "500 K": 0.543, "600 K": 0.551}, "vibrational_entropy_at_300_k_j_per_k_and_mole_of_atoms": 32.7, "zero_point_energy_mev_per_atom": 40.6}, "vibrations": {"method": "Our sums over the same harmonic r²SCAN+rVV10 modes and Allen–Feldman diffusivities of our DFT code, with the cells pooled. A participation ratio is 1 where all atoms share a mode's energy equally.", "known_error": "They weren't checked against measurements. In four cells of various glasses, VASP's wavenumbers agreed within about 5 cm⁻¹ (root mean square). So small a cell describes the lowest band poorly, and overstates a localised mode's participation ratio.", "columns": ["per cent of the modes", "their mean diffusivity in mm²/s", "per cent of the conductivity at 300 K", "their mean participation ratio at Γ", "per cent of the infrared intensity at Γ, by the Born charges of cells 2, 3, 4, 5 and 6"], "by_wavenumber_per_cm": {"0 to 50": [10.8, 0.376, 36.6, 0.46, 0.2], "50 to 100": [16.9, 0.209, 31.2, 0.44, 1.3], "100 to 150": [14.6, 0.126, 16.0, 0.38, 3.5], "150 to 200": [12.0, 0.068, 6.9, 0.26, 5.5], "200 to 250": [5.6, 0.02, 0.9, 0.12, 2.3], "250 to 300": [3.2, 0.031, 0.8, 0.07, 16.8], "300 to 350": [11.9, 0.042, 3.6, 0.15, 35.8], "350 to 400": [13.3, 0.037, 3.4, 0.15, 24.1], "400 to 450": [6.1, 0.013, 0.5, 0.07, 8.7], "450 to 500": [4.4, 0.002, 0.0, 0.03, 1.2], "500 to 550": [1.2, 0.001, 0.0, 0.02, 0.4], "550 to 600": [0.1, 0.001, 0.0, 0.02, 0.1]}}, "dielectric_response": {"method": "Perturbation theory in r²SCAN+rVV10 by our DFT code, on one shifted k-point, with the ions' part from the harmonic modes at Γ. One soft mode can dominate that part in a cell, so these are medians over cells 2, 3, 4, 5 and 6.", "known_error": "These weren't checked against measurements, and defect levels in a quenched cell's gap can inflate them. In 99 chalcogenide cells the electronic constant was a median 6% above that of a method in VASP, and the static one 9%.", "electronic_dielectric_constant": 5.17, "static_dielectric_constant": 6.83, "mean_born_charges_e": {"As": 1.85, "Ge": 2.48, "S": -0.79}}, "run_times": ["r²SCAN+rVV10 relaxation, perturbation theory and Allen–Feldman sums in our DFT code (97 atoms): 556 s on 16 vCPUs (AMD EPYC).", "r²SCAN+rVV10 relaxation, perturbation theory with a field and Allen–Feldman sums in our DFT code, 5 runs (97 to 103 atoms): 494 to 649 s each on 16 vCPUs (AMD EPYC)."]}